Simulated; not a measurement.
{"formula": "Y4ZrSb5", "space_group": "I4/m", "property": "Mössbauer parameters", "of": {"nucleus": "121Sb"}, "method": {"name": "r²SCAN+rVV10", "program": "dft", "known_error": "In our tests its isomer shifts missed 16 measured ones by 0.5 mm/s on average, and its quadrupole couplings missed 83 measured ones of various elements, three of them Sb's, by 10% in the median."}, "notes": ["The parameters are for atoms at rest. Velocities are for the γ ray of 37.13 keV. The coupling is eQVzz, for the ground level's tabulated quadrupole moment Q of −543 mb (Stone, IAEA, INDC(NDS)-0833, 2021). A site's number counts its element's sites in the structure's order.", "The isomer shift is against InSb, from the density at the nucleus by a straight line that is fitted to the measured shifts of 16 sites. In our tests that line put InSb itself at +0.47 mm/s, and not at zero. How well it ranks similar crystals hasn't been tested.", "Spin–orbit coupling is left out, which can move the gradients at and beside Sb. In our tests it moved some heavy elements' by next to nothing, and Bi's in Bi₂Se₃ by over half."], "structure": {"cell": {"a": 9.64, "c": 6.099}, "sites": [["Y", "8h", 0.1987, 0.4037, 0], ["Zr", "2a", 0, 0, 0], ["Sb", "2b", 0, 0, 0.5], ["Sb", "8h", 0.0985, 0.7086, 0]], "relaxed_in": "r²SCAN+rVV10", "starting_structure": "a calculated one from the Alexandria database"}, "values": {"sites": {"Sb1": {"isomer_shift_mm_per_s": 1.47, "quadrupole_coupling_mm_per_s": -3.66, "Vzz_1e21_V_per_m2": 8.35, "asymmetry": 0, "Vzz_axis": "along c (towards a neighbouring Zr)"}, "Sb2": {"isomer_shift_mm_per_s": 1.51, "quadrupole_coupling_mm_per_s": -1.15, "Vzz_1e21_V_per_m2": 2.63, "asymmetry": 0.31, "Vzz_axis": "at right angles to c (along its bonds to Y and Zr)"}}, "mean_isomer_shift_mm_per_s": 1.5}, "ground_state": {"method": "r²SCAN+rVV10", "program": "dft", "energy_above_hull_meV_per_atom": 33, "magnetic_order": "none"}, "notes_on_the_results": {"notes": ["By Löwdin's projections, Sb1's valence shell holds 1.54 s and 3.94 p electrons, of which the p orbital along the axis of Vzz holds 1.28 electrons, and the two across it 1.33 each on average; Sb2's valence shell holds 1.52 s and 3.97 p electrons, of which the p orbital along the axis of Vzz holds 1.31 electrons, and the two across it 1.33 each on average. These counts move charge from anions to cations, so they compare only between sites with like neighbours, and to about 0.03 electron. In our tests an imbalance of under 0.2 electron followed the gradient poorly. In a few test crystals an s electron was worth about −19 mm/s of shift, and a p electron +1."]}, "run_times": {"this_property": ["r²SCAN+rVV10 single point with electric field gradients, 2 runs (10 atoms): 17 s (768 k-points) and 25 s (1,440 k-points) on 16 vCPUs (AMD EPYC).", "r²SCAN+rVV10 single point (10 atoms, 320 k-points): 16 s on 16 vCPUs (AMD EPYC).", "Together these used 15 vCPU-minutes."]}}